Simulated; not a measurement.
{"formula": "C7H8O3", "space_group": "P2_1/c", "property": "relaxed structure and formation energy", "method": {"name": "r²SCAN+rVV10", "program": "dft", "known_error": "On molecular and organic crystals with hydrogen in our tests, none with a Hubbard U, it put 14 formation energies 0.1 eV per atom below their measured enthalpies, and made volumes 5% too small, on average. Its competing phases and elements may have used any of our builds. Put on one zero, their energies agreed within 0.13 meV per atom in nine of ten, but about one magnetic run in fifty ended in another state."}, "notes": ["The hull is built from a list of measured and predicted phases of these elements, in the same method. Most of those were relaxed by a learned potential and then loosely by DFT, which in a few left the potential's cell as it was.", "The formation energy leaves out zero-point energy, which matters with so much hydrogen.", "The cohesive energy is relative to free atoms, and not to free molecules.", "An organic compound can lie far above the hull and still keep, since its bonds change only over high barriers.", "The groups are judged by their atoms' distances, and leave out bonds to metals.", "A label such as C1 counts that element's sites, in the structure's order.", "The formation energy is relative to graphite, H₂ molecules and O₂ molecules.", "Our list of phases has no other structure of this formula, so none was compared.", "In a crystal of molecules, the gap in r²SCAN+rVV10 was typically 35 to 45% narrower than by G₀W₀ in our tests."], "structure": {"cell": {"a": 4.969, "b": 23.429, "c": 5.968, "beta": 120.24}, "sites": [["C", "4e", -0.0217, 0.1191, 0.3705], ["C", "4e", 0.0604, 0.6828, 0.0786], ["C", "4e", 0.0691, 0.5898, 0.9209], ["C", "4e", 0.135, 0.6422, 0.7924], ["C", "4e", 0.1704, 0.1738, 0.8597], ["C", "4e", 0.193, 0.0526, 0.7667], ["C", "4e", 0.2168, 0.1989, 0.6811], ["H", "4e", 0.1272, 0.712, 0.2402], ["H", "4e", 0.2044, 0.6066, 0.3233], ["H", "4e", 0.2709, 0.6329, 0.7006], ["H", "4e", 0.2031, 0.1098, 0.3886], ["H", "4e", 0.276, 0.5625, 0.007], ["H", "4e", 0.3214, 0.1718, 0.068], ["H", "4e", 0.354, 0.0144, 0.0933], ["H", "4e", 0.4166, 0.2227, 0.7066], ["O", "4e", 0.1919, 0.0438, 0.9837], ["O", "4e", 0.3049, 0.6783, 0.0149], ["O", "4e", 0.3862, 0.0313, 0.72]], "relaxed_in": "r²SCAN+rVV10", "before_relaxation": {"source": "a measured one from the Crystallography Open Database", "space_group": "P2_1/c", "cell": {"a": 5.239, "b": 23.709, "c": 6.133, "beta": 120.82}, "sites": [["C", "4e", 0.0154, 0.1199, 0.3806], ["C", "4e", 0.0171, 0.6824, 0.068], ["C", "4e", 0.0352, 0.591, 0.9205], ["C", "4e", 0.0893, 0.6426, 0.7929], ["C", "4e", 0.2025, 0.1725, 0.8561], ["C", "4e", 0.2075, 0.053, 0.7635], ["C", "4e", 0.2472, 0.1971, 0.6866], ["H", "4e", 0.075, 0.7081, 0.211], ["H", "4e", 0.142, 0.6096, 0.292], ["H", "4e", 0.195, 0.6366, 0.713], ["H", "4e", 0.21, 0.1108, 0.403], ["H", "4e", 0.215, 0.5686, 0.001], ["H", "4e", 0.323, 0.1701, 0.035], ["H", "4e", 0.334, 0.0134, 0.066], ["H", "4e", 0.418, 0.2167, 0.715], ["O", "4e", 0.1862, 0.0404, 0.9601], ["O", "4e", 0.2491, 0.6791, 0.0079], ["O", "4e", 0.4045, 0.035, 0.734]]}}, "values": {"formation_energy_eV_per_atom": -0.32, "energy_above_hull_meV_per_atom": 249, "cohesive_energy_eV_per_atom": 4.83, "band_gap_eV": 4.48, "gap_is_direct": true, "least_direct_gap_eV": 4.48, "density_g_per_cm3": 1.55, "volume_Å3_per_atom": 8.34, "magnetic_order": "none", "covalent_groups_of_non_metals_per_formula_unit": {"C7H8O3": 1}, "dimensions_of_bonding": 0, "is_polar": false, "nearest_neighbours_Å": {"H–O": 1.01, "C–H": 1.08, "C–O": 1.23}, "neighbours": {"C1": "2 H at 1.09 Å (108° apart) and 2 C at 1.54 and 1.56 Å (C–C–C 101°)", "C2 and C4": "1 H at 1.09 Å, 1 O at 1.44 to 1.45 Å and 2 C at 1.51 to 1.57 Å", "C3": "1 H at 1.09 Å and 3 C (1 at 1.50, 1 at 1.54 and 1 at 1.57 Å)", "C5 and C7": "1 H at 1.08 Å and 2 C (1 at 1.34 and 1 at 1.51 Å) (C–C–C 105 to 106°)", "C6": "2 O at 1.23 and 1.31 Å (123° apart) and 1 C at 1.50 Å", "H1, H2, H3, H4, H5, H6 and H8": "1 C at 1.08 to 1.09 Å", "H7": "1 O at 1.01 Å, facing 1 O at 1.61 Å (O–H···O 177°)", "O1": "1 H at 1.01 Å and 1 C at 1.31 Å", "O2": "2 C at 1.44 and 1.45 Å (96° apart)", "O3": "1 C at 1.23 Å"}, "lowest_mixture_of_other_formulas": [{"formula": "H2O", "space_group": "R-3", "share_of_atoms": 0.5, "formation_energy_eV_per_atom": -1.067, "structure_is_from": "the Materials Project"}, {"formula": "C", "share_of_atoms": 0.361}, {"formula": "CH4", "space_group": "I-43m", "share_of_atoms": 0.139, "formation_energy_eV_per_atom": -0.258, "structure_is_from": "the Materials Project"}], "energy_above_that_mixture_meV_per_atom": 249}, "measured": ["Measured at an unlisted temperature: a = 5.239 Å, b = 23.709 Å, c = 6.133 Å and β = 120.82° (Acta Crystallographica E, 2004; COD 2203344). The relaxed volume is 8.2% smaller. In the measured cell, the relaxed fractional coordinates put every atom but H within 0.28 Å of its measured place, and every H within 0.45 Å. A measured place of H is often rough, above all where it was found with X-rays, which hardly see H and put it too near the atom that it is bonded to."], "notes_on_the_results": {"notes": ["DFT reaches this structure both by itself and after a learned potential has taken the relaxation's first steps. No distortion of lower symmetry was looked for, except any that an order of spins or orbitals brings, so the crystal may be unstable against one.", "Its volume ends 8% smaller than in the measured structure from which it began. The calculation leaves out thermal and zero-point expansion.", "The strongest bonds, judged by their lengths, form separate C₇H₈O₃ groups, and the shortest contact between those is H–O at 1.61 Å. Between atoms other than H it is O–O at 2.62 Å.", "No moments survive from a start with parallel spins.", "The band gap is direct, at the zone-boundary point k = (0.5, 0, 0). Here k is in the reciprocal axes of the conventional cell."]}, "run_times": {"relaxation_and_ground_state": ["The learned potential PET-MAD, first guess at the structure, which DFT may not use (72 atoms): 22 s on 4 vCPUs (Intel Xeon).", "r²SCAN+rVV10 single point, 2 runs (72 atoms, 20 k-points, spin-polarised): 28 to 30 s each on 16 vCPUs (Intel Xeon).", "r²SCAN+rVV10 relaxation, 4 runs (72 atoms): from 19 s (16 k-points, 5 steps) to 50 s (20 k-points, 15 steps) on 16 vCPUs (Intel Xeon), summing to 2.3 min.", "r²SCAN+rVV10 single point with band energies, 3 runs (72 atoms, 20 k-points): from 12 s (bands at 11 k-points) to 49 s (bands at 81 k-points) on 16 vCPUs (Intel Xeon), summing to 89 s.", "Together these used 77 vCPU-minutes."]}}